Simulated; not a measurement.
{"formula": "YF3", "space_group": "Pnma", "property": "core-level shift in X-ray photoemission", "of": {"line": "Y 3d", "reference": "yttrium, in space group 194"}, "method": {"name": "r²SCAN without spin–orbit coupling, with a core electron taken out of one atom in a supercell of 64 atoms, and the valence electrons relaxed (ΔSCF). Our own script subtracts the reference crystal's result", "program": "VASP 6.6.1, with our DFT code and pydefect 0.10.1 for a charged supercell's images", "known_error": "Our only tests on halides were five lines of Cl, Br and I, whose shifts lay from 0.3 eV below rough measured ones to 1.7 above them, and in oxides with a gap most shifts were about 1 eV too high."}, "notes": ["The hole leaves the supercell charged. The screening part includes a correction of +0.88 eV for its periodic images, with the electrons' permittivity of 2.5 to 2.6 that our DFT code gives in r²SCAN.", "Counted from the valence band's top, as the known error's measurements of such crystals are too, a shift tells as much of that top as of the atom's charge. Counted from the Fermi level, as most spectra are, the line would lie higher by up to that top's real distance from the conduction band. The top is r²SCAN's, whose error differs between kinds of state, so a small shift between two crystals with unlike tops may be the functional's.", "A positive shift is a higher binding energy than the reference's. The initial-state part is from the level's depth in the ground state, and the screening part is positive where the hole is screened less well than in the reference. Satellites, vibrations and surfaces are left out.", "The level's depth is from the crystal's own cell, and the screening part from two runs of the supercell with the same settings, with the hole and without. There the hole's atom is a species of its own, and the others may have softer PAW files.", "The reference was calculated at its measured structure.", "The remaining notes are on the crystal's structure and ground state.", "The gap of a halide in r²SCAN is typically 25 to 35% too narrow, by our tests."], "structure": {"cell": {"a": 6.378, "b": 6.862, "c": 4.375}, "sites": [["Y", "4c", 0.1311, 0.25, 0.0621], ["F", "4c", 0.4775, 0.25, 0.912], ["F", "8d", 0.1653, 0.5632, 0.8798]], "relaxed_in": "r²SCAN", "starting_structure": "a measured one from the Crystallography Open Database"}, "values": {"binding_energy_from_the_valence_band_top_eV": 154.81, "binding_energy_shift_eV": -0.99, "initial_state_part_eV": -4.33, "screening_part_eV": 3.34, "counted_from": "the valence band's top", "reference_counted_from": "the Fermi level"}, "ground_state": {"method": "r²SCAN", "program": "our DFT code", "energy_above_hull_meV_per_atom": 0, "magnetic_order": "none"}, "run_times": {"this_property": ["Our DFT code, r²SCAN DFPT permittivity and Born charges with their ground state (16 atoms, 48 k-points, further k-points of its own for the field's response): 20 s on 4 vCPUs (Intel Xeon Platinum 8259CL).", "pydefect, image-charge correction: 2 s on 4 vCPUs (Intel Xeon).", "Its runs, timed or not, include those on its reference."]}}